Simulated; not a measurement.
{"formula": "CoUS3", "space_group": "Pnma", "property": "dielectric response", "method": {"name": "PBEsol+U (U = 3.32 eV on Co and 4 eV on uranium) perturbation theory, at 0 K, in its magnetic order", "program": "dft", "known_error": "In our tests of PBEsol on magnetic insulators, nearly all with a U, the electronic permittivity was typically 17% above the measured one (17 crystals, whose mean errors ran from 5 to 40%), and the static one typically 15% off, mostly too high, and at worst by about 43% (19, many measured at room temperature)."}, "notes": ["HSE06, or a U, can also open a gap in a crystal that is really a metal, and an insulator's response then doesn't apply to it.", "The indices and the reflectance, at normal incidence, hold well below the gap and above the vibrations, and the polarisability is by Clausius and Mossotti's relation. A single permittivity is a mean over directions, and the single index and the reflectance follow from the mean electronic permittivity. The principal indices are listed lowest first, and the birefringence is their spread.", "Tensors have x along a and y in the plane of a and b, and a Born tensor is that of the atom at its site's listed position, with a row for each direction of the field. An element's sites are numbered in the structure's order.", "The listed frequencies are harmonic, at Γ and transverse, with each degenerate set given once. Stability away from Γ wasn't calculated.", "The remaining notes are on the crystal's structure and ground state.", "A partly filled 5f shell has several states in r²SCAN, and a calculation can end in one that is up to 0.1 eV per atom above the lowest, with another gap and another ranking of the magnetic orders.", "The ground state's moments on uranium are the spins alone, without the orbital moments that spin–orbit coupling brings. The real moments on uranium, and their order, may be quite different, or they may vanish.", "r²SCAN puts the filled 5f levels of uranium too high and the empty ones too low, which can close a gap, and then makes its magnetic order unreliable.", "r²SCAN can give a metal moments that are too large, or that the real one lacks, and can choose the wrong order."], "caution": "Some of these results are doubtful; see the notes after them.", "structure": {"cell": {"a": 7.027, "b": 8.642, "c": 5.943}, "sites": [["Co", "4a", 0, 0, 0], ["U", "4c", 0.1232, 0.25, 0.4375], ["S", "4c", 0.4701, 0.25, 0.6307], ["S", "8d", 0.1735, 0.5523, 0.6702]], "relaxed_in": "r²SCAN", "starting_structure": "a calculated one from the Open Quantum Materials Database"}, "values": {"static_permittivity": 28.7, "electronic_permittivity": 16.0, "ionic_permittivity": 12.7, "refractive_index": 4.0, "principal_refractive_indices": [3.983, 4.001, 4.027], "birefringence": 0.045, "reflectance_below_the_gap": 0.36, "electronic_polarisability_Å3_per_formula_unit": 17.8, "static_permittivity_tensor": [[26.4, 0, 0], [0, 26.4, 0], [0, 0, 33.4]], "electronic_permittivity_tensor": [[15.9, 0, 0], [0, 16.2, 0], [0, 0, 16.0]], "born_charges_e": [{"site": "Co", "mean": 0.23, "tensor": [[0.42, -0.54, 0.21], [-0.08, 0.01, -0.64], [-0.13, -0.03, 0.26]]}, {"site": "U", "mean": 6.12, "tensor": [[6.31, 0, -0.18], [0, 6.01, 0], [0.86, 0, 6.03]]}, {"site": "S1", "mean": -1.86, "tensor": [[-2.03, 0, -0.29], [0, -1.42, 0], [-0.98, 0, -2.14]]}, {"site": "S2", "mean": -2.24, "tensor": [[-2.35, 0.04, -0.3], [0.16, -2.3, -0.71], [-0.8, -0.34, -2.07]]}], "infrared_active_frequencies_cm-1": [66, 86, 87, 105, 106, 107, 111, 134, 146, 151, 173, 239, 240, 241, 248, 261, 273, 290, 303, 310, 316, 320, 331, 332, 371], "permittivity_that_each_adds": [0.62, 3.25, 0.28, 0.0, 0.68, 2.24, 0.77, 0.8, 0.18, 0.05, 0.01, 1.42, 0.73, 0.13, 0.08, 0.79, 0.07, 0.09, 0.0, 0.01, 0.13, 0.04, 0.24, 0.02, 0.04], "other_optical_frequencies_cm-1": [62, 65, 69, 72, 79, 85, 111, 115, 115, 127, 168, 183, 208, 222, 232, 237, 242, 251, 252, 252, 262, 264, 267, 268, 285, 294, 309, 310, 322, 325, 342, 370], "highest_polar_longitudinal_frequency_cm-1": 372}, "ground_state": {"method": "r²SCAN", "program": "dft", "energy_above_hull_meV_per_atom": 20, "magnetic_order": "ferromagnetic"}, "notes_on_the_results": {"notes": ["In r²SCAN the gap is under 0.3 eV, so the crystal was relaxed again in PBEsol+U, with a U of 3.32 eV on Co and 4 eV on uranium. These results are for that crystal, and the structure that is given is the one from which it began. The new cell is 0.9% smaller, and its gap on the k-mesh is 0.32 eV.", "The least direct gap is only 0.36 eV in PBEsol+U, whose gaps are usually too narrow, so the electronic permittivity and the figures that grow with it may be too large. In our tests r²SCAN's ε∞ was 7% above measurement in GaAs, but 29% in Cu₂O, whose band edge has d states.", "Of the 12.7 that the ions add to the mean permittivity, 3.25 comes from the vibration at 86 cm⁻¹ (kinetic energy 35% S, 34% Co and 31% U), 2.24 from that at 107 cm⁻¹ (44% Co, 31% U and 26% S) and 1.42 from that at 239 cm⁻¹ (60% S and 33% Co). The lowest vibration that adds 0.1 or more is at 66 cm⁻¹ (78% Co and 16% U), and adds 0.62. The polar vibrations' mean frequency, weighted by what each adds and taken over inverse squares, is 110 cm⁻¹.", "The lowest optical vibration's kinetic energy is 96% U, and the highest one's 66% S and 34% Co.", "The crystal has no gap in r²SCAN, and a separate run found one of 0.63 eV in HSE06. That gap is without spin–orbit coupling, which could narrow or close it.", "With so narrow a gap the electronic permittivity can be far off.", "The structure's symmetry forbids piezoelectricity.", "The remaining notes are on the crystal's structure and ground state.", "The ground state's bands, in r²SCAN, touch or overlap only slightly, and that functional can close a real gap."]}, "run_times": {"this_property": ["r²SCAN+U single point, 4 runs (20 atoms, spin-polarised): from 41 s (3×3×3 k-mesh, light settings) to 2.0 min (24 k-points) on 4 vCPUs (Intel Xeon), summing to 5.7 min.", "r²SCAN+U single point (20 atoms, 240 k-points, spin-polarised): 70 s on 16 vCPUs (AMD EPYC).", "r²SCAN+U search for the lowest filling of the orbitals, 2 runs (20 atoms, 8 k-points, spin-polarised, light settings): 46 to 67 s each on 4 vCPUs (Intel Xeon).", "r²SCAN+U relaxation (20 atoms, 120 k-points, spin-polarised, 8 steps): 3.0 min on 16 vCPUs (AMD EPYC).", "PBEsol+U single point, 4 runs (20 atoms, spin-polarised): from 40 s (16 k-points, light settings) to 74 s (24 k-points) on 4 vCPUs (Intel Xeon), summing to 3.9 min.", "PBEsol+U single point, 2 runs (20 atoms, spin-polarised): 86 s (120 k-points) and 1.9 min (128 k-points) on 16 vCPUs (Intel Xeon).", "PBEsol+U search for the lowest filling of the orbitals, 2 runs (20 atoms, 8 k-points, spin-polarised, light settings): 29 to 32 s each on 4 vCPUs (Intel Xeon).", "PBEsol+U relaxation (20 atoms, 120 k-points, spin-polarised, 8 steps): 6.7 min on 16 vCPUs (Intel Xeon).", "PBEsol+U single point with band energies, 3 runs (20 atoms, 120 k-points, spin-polarised): from 18 s (bands at 14 k-points) to 1.8 min (bands at 92 k-points) on 16 vCPUs, summing to 2.5 min.", "PBEsol+U DFPT Γ-point phonons, permittivity and Born charges with their ground state (20 atoms, 120 k-points, 960-point k-mesh for the field's response in a reduced basis, spin-polarised): 39 min on 32 vCPUs (Intel Xeon).", "Together these used 26 vCPU-hours."]}}